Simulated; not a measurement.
{"formula": "Ba2Mg2MnF10", "space_group": "C2/m", "property": "dielectric response", "method": {"name": "r²SCAN+U (U = 1.7 eV on Mn) finite displacements for the vibrations and the Born charges, by forces and Berry phases, and HSE06 perturbation theory for the electronic permittivity, at 0 K, in its magnetic order", "program": "dft", "known_error": "In our tests of this method on magnetic insulators in which HSE06 gave a value, most of them with a U, the electronic permittivity was typically 5% from the measured one (12 crystals, whose mean errors reached 10%), and the static one typically 7% (15, many measured at room temperature, whose mean errors reached 21%)."}, "notes": ["Perturbation theory here doesn't take r²SCAN with spin, so the electronic permittivity is HSE06's, on the same structure.", "The indices and the reflectance, at normal incidence, hold well below the gap and above the vibrations, and the polarisability is by Clausius and Mossotti's relation. A single permittivity is a mean over directions, and the single index and the reflectance follow from the mean electronic permittivity. The principal indices are listed lowest first, and the birefringence is their spread.", "Tensors have x along a and y in the plane of a and b, and a Born tensor is that of the atom at its site's listed position, with a row for each direction of the field. An element's sites are numbered in the structure's order.", "The listed frequencies are harmonic, at Γ and transverse, with each degenerate set given once. Stability away from Γ wasn't calculated.", "The remaining notes are on the crystal's structure and ground state.", "In our tests on five chlorides and bromides, the gap in r²SCAN with a U was up to 1.5 eV too narrow. We have tested no fluoride, whose gap may be several eV too narrow.", "r²SCAN+U can choose the wrong magnetic order, or give one to a crystal that really has none."], "caution": "Some of these results are doubtful; see the notes after them.", "structure": {"cell": {"a": 18.447, "b": 5.895, "c": 8.14, "beta": 111.19}, "sites": [["Ba", "4i", 0.1176, 0, 0.7242], ["Ba", "4i", 0.2141, 0, 0.3006], ["Mg", "4g", 0, 0.2442, 0], ["Mg", "4i", 0.3235, 0, 0.9909], ["Mn", "4i", 0.4245, 0, 0.556], ["F", "4e", 0.25, 0.25, 0], ["F", "4h", 0, 0.2617, 0.5], ["F", "4i", 0.0208, 0, 0.1757], ["F", "4i", 0.2692, 0, 0.7398], ["F", "4i", 0.363, 0, 0.2513], ["F", "4i", 0.4772, 0, 0.8289], ["F", "8j", 0.1091, 0.245, 0.0154], ["F", "8j", 0.1574, 0.2512, 0.4871]], "relaxed_in": "r²SCAN+U (U = 1.7 eV on Mn)", "starting_structure": "a calculated one from the Materials Project"}, "values": {"static_permittivity": null, "electronic_permittivity": 2.23, "ionic_permittivity": null, "refractive_index": 1.49, "principal_refractive_indices": [1.488, 1.495, 1.498], "birefringence": 0.01, "reflectance_below_the_gap": 0.039, "electronic_polarisability_Å3_per_formula_unit": 14.3, "static_permittivity_tensor": null, "electronic_permittivity_tensor": [[2.24, 0, 0], [0, 2.24, 0], [0, 0, 2.21]], "born_charges_e": [{"site": "Ba1", "mean": 2.64, "tensor": [[2.65, 0, -0.04], [0, 2.65, 0], [-0.08, 0, 2.6]]}, {"site": "Ba2", "mean": 2.65, "tensor": [[2.63, 0, -0.11], [0, 2.68, 0], [-0.07, 0, 2.63]]}, {"site": "Mg1", "mean": 2.03, "tensor": [[2.1, 0, -0.02], [0, 2.04, 0], [-0.02, 0, 1.95]]}, {"site": "Mg2", "mean": 2.0, "tensor": [[1.88, 0, 0.03], [0, 2.08, 0], [0.02, 0, 2.04]]}, {"site": "Mn", "mean": 2.28, "tensor": [[2.4, 0, 0.1], [0, 2.24, 0], [0.11, 0, 2.19]]}, {"site": "F1", "mean": -1.15, "tensor": [[-1.11, 0.05, -0.01], [0.06, -1.19, -0.03], [-0.03, -0.01, -1.14]]}, {"site": "F2", "mean": -1.22, "tensor": [[-1.43, 0, -0.13], [0, -1.29, 0], [-0.15, 0, -0.92]]}, {"site": "F3", "mean": -1.07, "tensor": [[-1.14, 0, 0.07], [0, -1.04, 0], [0.05, 0, -1.04]]}, {"site": "F4", "mean": -1.16, "tensor": [[-1.13, 0, -0.03], [0, -1.24, 0], [-0.02, 0, -1.11]]}, {"site": "F5", "mean": -1.19, "tensor": [[-0.99, 0, -0.03], [0, -1.2, 0], [-0.02, 0, -1.36]]}, {"site": "F6", "mean": -1.09, "tensor": [[-0.8, 0, -0.03], [0, -0.99, 0], [-0.02, 0, -1.49]]}, {"site": "F7", "mean": -1.12, "tensor": [[-1.2, -0.02, -0.01], [-0.01, -1.06, 0], [-0.01, 0.01, -1.1]]}, {"site": "F8", "mean": -1.24, "tensor": [[-1.33, 0.22, 0.11], [0.24, -1.31, -0.05], [0.13, -0.06, -1.07]]}], "infrared_active_frequencies_cm-1": [15, 64, 74, 80, 83, 89, 97, 98, 108, 133, 134, 148, 151, 161, 162, 182, 200, 201, 209, 212, 217, 219, 234, 256, 264, 273, 274, 280, 304, 326, 332, 333, 350, 352, 375, 381, 393, 418, 428, 434, 461, 489, 494, 502, 523], "permittivity_that_each_adds": null, "other_optical_frequencies_cm-1": [59, 71, 76, 79, 98, 115, 123, 125, 132, 147, 157, 165, 168, 175, 182, 184, 193, 198, 203, 219, 232, 242, 249, 262, 267, 274, 285, 287, 305, 320, 352, 367, 385, 388, 414, 432, 433, 469, 480, 501, 513, 519], "highest_polar_longitudinal_frequency_cm-1": 570}, "ground_state": {"method": "r²SCAN+U", "program": "dft", "energy_above_hull_meV_per_atom": 0, "magnetic_order": "ferromagnetic", "kind_of_order_is_decided_in_this_method": false}, "notes_on_the_results": {"notes": ["The static permittivity is too unsure to count as a result. A polar vibration, at 15 cm⁻¹, is too near zero to tell whether the crystal would distort, since for such a vibration a real frequency under 26 cm⁻¹ can't be told from an imaginary one. As calculated, the static permittivity would be 26.7 along b, and from 10.5 to 10.9 in the plane of a and c, with a mean of 16.1. The polar vibrations' mean frequency, weighted by what each adds and taken over inverse squares, is only roughly 24 cm⁻¹.", "The lowest optical vibration's kinetic energy is 73% F and 27% Ba, and the highest one's 62% F and 37% Mg.", "The structure's symmetry forbids piezoelectricity.", "For comparison, the crystal was relaxed again and calculated wholly in PBEsol, with a U of 3.9 eV on Mn. Its volume there is 0.6% smaller. Its gap on the k-mesh is then 4.48 eV. That gives a mean electronic permittivity of 2.43 and no firm static one, with the lowest vibration at 54i cm⁻¹. That relaxation, and any run in PBEsol with phonons or Berry phases, count in this record's times, but not in its values.", "The remaining notes are on the crystal's structure and ground state.", "The magnetic order is undecided, since the lowest states are too close to rank with confidence.", "The gap depends on the order: in r²SCAN+U and on the same k-points, another state, with opposed spins and no net moment, has a gap that is 0.21 eV wider."]}, "run_times": {"this_property": ["r²SCAN+U finite-difference Γ-point phonons with their ground state (30 atoms, 24 k-points, spin-polarised): 23 s on one H100 GPU.", "r²SCAN+U single point with Berry-phase polarisation, 54 runs (30 atoms, 48 k-points, spin-polarised): 37 s to 5.6 min each on 4 vCPUs, summing to 1.8 h.", "HSE06 single point (30 atoms, 9 k-points, spin-polarised): 25 s on 16 vCPUs (AMD EPYC).", "HSE06 DFPT permittivity and Born charges with their ground state (30 atoms, 9 k-points, further k-points of its own for the field's response, spin-polarised): 5.3 min on 32 vCPUs (Intel Xeon).", "PBEsol+U single point, 2 runs (30 atoms, spin-polarised): 26 s (24 k-points) and 49 s (120 k-points) on 4 vCPUs (Intel Xeon 6975P-C).", "PBEsol+U relaxation (30 atoms, 24 k-points, spin-polarised, 6 steps): 26 s on 4 vCPUs (Intel Xeon 6975P-C).", "PBEsol+U single point with band energies, 2 runs (30 atoms, 120 k-points, spin-polarised): 2.4 min (bands at 74 k-points) and 2.8 min (bands at 25 k-points) on 4 vCPUs.", "PBEsol+U DFPT Γ-point phonons, permittivity and Born charges with their ground state (30 atoms, 24 k-points, further k-points of its own for the field's response, spin-polarised): 3.6 min on 16 vCPUs (Intel Xeon).", "Together these used 12 vCPU-hours and 23 s of an H100."]}}